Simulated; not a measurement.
{"formula": "Y2IrCu2", "space_group": "C2/c", "property": "relaxed structure and formation energy", "method": {"name": "r²SCAN", "program": "dft", "known_error": "On alloys and other crystals with few anions or none in our tests, it missed measured formation enthalpies by 0.05 eV per atom and volumes by 1.5% on average. Its competing phases and elements may have used any of our builds. Put on one zero, their energies agreed within 0.13 meV per atom in nine of ten, but about one magnetic run in fifty ended in another state."}, "notes": ["The values with spin–orbit coupling rest on a further run, with no atom moved. All the others leave it out.", "The hull is built from a list of measured and predicted phases of these elements, in the same method. Most of those were relaxed by a learned potential and then loosely by DFT, which in a few left the potential's cell as it was.", "In our tests the cohesive energies of 22 transition metals missed by 0.4 eV per atom on average, and a compound carries its elements' errors in proportion.", "The states at the Fermi level are averaged over about 0.1 eV.", "The formation energy is relative to hcp Y (ferromagnetic in r²SCAN, unlike the real metal; the moments lower that metal by about 40 meV per Y atom), fcc Ir and fcc Cu.", "Our list of phases has no other structure of this formula, so none was compared."], "values": {"formation_energy_eV_per_atom": -0.463, "energy_above_hull_meV_per_atom": 66, "cohesive_energy_eV_per_atom": 5.09, "band_gap_eV": 0.0, "states_at_fermi_level_per_eV_per_atom": 0.48, "unenhanced_sommerfeld_coefficient_mJ_per_K2_per_mol_of_atoms": 1.14, "density_g_per_cm3": 8.62, "volume_Å3_per_atom": 19.16, "magnetic_order": "none", "formation_energy_with_spin_orbit_eV_per_atom": -0.458, "band_gap_with_spin_orbit_eV": 0.0, "states_at_fermi_level_with_spin_orbit_per_eV_per_atom": 0.45, "dimensions_of_bonding": 3, "is_polar": false, "nearest_neighbours_Å": {"Cu–Cu": 2.48, "Ir–Cu": 2.62, "Y–Cu": 2.86}, "neighbours": {"Y": "5 Cu at 2.86 to 3.23 Å, 3 Ir (1 at 2.92, 1 at 2.97 and 1 at 3.00 Å) and 6 Y at 3.34 to 3.73 Å", "Ir": "4 Cu at 2.62 Å and 6 Y (2 at 2.92, 2 at 2.97 and 2 at 3.00 Å)", "Cu": "2 Cu at 2.48 and 2.56 Å, 2 Ir at 2.62 Å and 5 Y at 2.86 to 3.23 Å"}, "lowest_mixture_of_other_formulas": [{"formula": "Y2IrCu", "space_group": "P2_1/m", "share_of_atoms": 0.457, "formation_energy_eV_per_atom": -0.636, "structure_is_from": "Alexandria"}, {"formula": "YCu5", "space_group": "P6/mmm", "share_of_atoms": 0.343, "formation_energy_eV_per_atom": -0.194, "structure_is_from": "the Materials Project"}, {"formula": "Y4Ir3", "space_group": "R-3m", "share_of_atoms": 0.2, "formation_energy_eV_per_atom": -0.859, "structure_is_from": "Alexandria"}], "energy_above_that_mixture_meV_per_atom": 66}, "structure": {"cell": {"a": 9.24, "b": 6.323, "c": 7.051, "beta": 111.5}, "sites": [["Y", "8f", 0.1739, 0.0812, 0.1591], ["Ir", "4e", 0, 0.7356, 0.25], ["Cu", "8f", 0.0781, 0.3744, 0.4421]], "relaxed_in": "r²SCAN", "before_relaxation": {"source": "a calculated one from the Alexandria database", "space_group": "C2/c", "cell": {"a": 9.505, "b": 6.258, "c": 7.033, "beta": 110.71}, "sites": [["Y", "8f", 0.1689, 0.089, 0.1548], ["Ir", "4e", 0, 0.7391, 0.25], ["Cu", "8f", 0.0872, 0.3777, 0.4475]]}}, "notes_on_the_results": {"notes": ["DFT reaches this structure both by itself and after a learned potential has taken the relaxation's first steps. No distortion of lower symmetry was looked for, except any that an order of spins or orbitals brings, so the crystal may be unstable against one.", "No lower state came from starting with parallel or opposed spins."]}, "run_times": {"relaxation_and_ground_state": ["The learned potential PET-MAD, first guess at the structure, which DFT may not use (10 atoms): 13 s on 4 vCPUs (Intel Xeon).", "r²SCAN single point, 3 runs (10 atoms): from 13 s (192 k-points, light settings) to 18 s (48 k-points, spin-polarised) on 4 vCPUs (AMD EPYC), summing to 48 s.", "r²SCAN single point, 9 runs: from 6 s to 22 s (both of those: 10 atoms, 192 k-points, spin-polarised, light settings) on 16 vCPUs, summing to 1.9 min.", "r²SCAN relaxation, 2 runs (10 atoms): 7 s (72 k-points, 4 steps) and 20 s (192 k-points, 8 steps) on 16 vCPUs.", "r²SCAN single point with band energies (10 atoms, 245 k-points, bands at 320 k-points): 13 s on 16 vCPUs (AMD EPYC).", "r²SCAN single point with density of states (10 atoms, 108 k-points, 864-point k-mesh for the density of states): 10 s on 16 vCPUs (AMD EPYC).", "r²SCAN+SOC single point with density of states (10 atoms, 108 k-points, 864-point k-mesh for the density of states): 40 s on 16 vCPUs (AMD EPYC).", "Together these used 58 vCPU-minutes."]}}